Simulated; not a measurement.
{"formula": "MgCoSn", "space_group": "P4/nmm", "property": "orbital make-up of the electronic states", "method": {"name": "r²SCAN, with Löwdin's projections of the states", "program": "our DFT code", "known_error": "In our tests on 61 crystals, our DFT code and VASP agreed within 0.05 eV on a centre and 1 point on a share nine times in ten, but another choice of orbitals often changes a share by 10 to 60% of itself, and typically moves a centre by 0.1 eV, or by 0.3 for an early metal's d and 0.7 for a metal's p."}, "notes": ["Our DFT code projects the states on free atoms' orbitals, made orthogonal by Löwdin's method, and our own script averages over energy, so counts and shares are approximate.", "A shell's centre is the mean energy of the middle 80% of its filled states, over all its element's atoms, and its marks are the means around their 10% and 90% points. Its count includes its share of the bonds, so a formally empty shell has one too.", "Energies are from the Fermi level, and states are counted down to −12 eV, or −17 for Sn 5s and Sn 5p. A shell may have gaps between its marks, so its centre is a mean and needn't be a level. Weight in a distant band can pull a mark far out, and the centre too.", "Densities of states are of both spins, and are converged to about 5%, except beside narrow peaks and in dips. Those at the Fermi level are averaged over about 0.1 eV, so beside a steep edge they take in its tail.", "The rest of the states lies in shells that aren't named, such as most elements' outer s, or in no orbital, as between the atoms. Most metals' empty p shells aren't projected on, so their neighbours' counts and shares take in part of that weight.", "These states are calculated without spin–orbit coupling, which would split Sn 5p.", "The remaining notes are on the crystal's structure and ground state.", "r²SCAN puts the magnetic metals Cr, Fe and Co too low in energy beside many of their compounds, so one that has been made can seem unstable, most of all where that element is among its competing phases. r²SCAN puts grey tin, the reference for Sn, about 0.1 eV per atom too far below white tin, the metal (against the real difference in Mehl et al., arXiv:2010.07168). So a metal's formation energy can be about 0.1 eV too high for each Sn atom, as our fit to measured intermetallics also finds, with a wide scatter. That changes its energy above the hull only where elemental Sn is a competing phase.", "r²SCAN can give a metal moments that are too large, or that the real one lacks, and can choose the wrong order."], "caution": "The crystal's structure or ground state is in some doubt; see the notes after the results.", "values": {"filled_shells": {"Co 3d": {"electrons_per_atom": 8.1, "centre_eV": -1.77, "lower_mark_eV": -3.3, "upper_mark_eV": -0.6}, "Sn 5s": {"electrons_per_atom": 1.6, "centre_eV": -7.79, "lower_mark_eV": -9.4, "upper_mark_eV": -3.5}, "Sn 5p": {"electrons_per_atom": 3.5, "centre_eV": -2.97, "lower_mark_eV": -5.2, "upper_mark_eV": -0.9}}, "states_at_the_fermi_level_per_eV_per_atom": 0.42, "mean_states_per_eV_per_atom_in_ranges_from_the_fermi_level": {"−1.5 to 0 eV": 1.01, "−0.3 to 0 eV": 0.52, "0 to 0.3 eV": 0.51, "0 to 1.5 eV": 0.5}, "shares_at_the_fermi_level_percent": {"Co 3d": 54, "Sn 5p": 29, "Sn 5s": 1, "the rest": 16}, "states_at_the_fermi_level_per_eV_per_atom_of_its_element": {"Co 3d": 0.68, "Sn 5s": 0.018, "Sn 5p": 0.36}}, "structure": {"origin_choice": 2, "cell": {"a": 4.237, "c": 6.196}, "sites": [["Mg", "2c", 0.25, 0.25, 0.2798], ["Co", "2a", 0.75, 0.25, 0], ["Sn", "2c", 0.25, 0.25, 0.7608]], "relaxed_in": "r²SCAN", "starting_structure": "a calculated one from the Alexandria database"}, "ground_state": {"method": "r²SCAN", "program": "our DFT code", "energy_above_hull_meV_per_atom": 85, "magnetic_order": "antiferromagnetic"}, "notes_on_the_results": {"notes": ["Within 1.5 eV of the Fermi level the density of states, per eV and atom and averaged over about 0.1 eV, is highest (1.63) at −1.05 eV. It stays above half of that from −1.78 to −0.83 eV, which reaches beyond those 1.5 eV. Within 1.5 eV of the Fermi level it is lowest (0.36) at the upper end of that range.", "The remaining notes are on the crystal's structure and ground state.", "In its magnetic order, a distortion strains the crystal by up to 1.0%, which is averaged out in the structure that is given."]}, "run_times": {"this_property": ["Our DFT code, r²SCAN single point with density of states (12 atoms, 7×7×7 k-mesh, 12×12×12 k-mesh for the density of states, spin-polarised): 83 s on 16 vCPUs (AMD EPYC)."]}}